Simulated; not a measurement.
{"formula": "Zr2Pt2AlSb", "space_group": "I-42d", "property": "second-order optical susceptibility", "method": {"name": "r²SCAN perturbation theory to third order, for the electrons at low frequency with the ions held", "program": "The DFT code, with our own scripts for the figures over directions", "known_error": "In our tests on CdTe, ZnGeP₂, GaAs and ZnO, whose gaps in r²SCAN are under 1.5 eV, the largest entries were 1.2, 1.2, 1.35 and 3.2 times those measured with infrared light (ZnO's by Zu et al., arXiv:2304.14532), and a smaller entry was far rougher."}, "notes": ["The response has local fields but no excitons, and keeps r²SCAN's own gap, which is about 1.2 eV on its k-mesh, though a mesh can miss the band edges.", "d is half of χ⁽²⁾, in Voigt's notation with x, y and z along a, b and c. Symmetry, and Kleinman's at low frequency, gives the entries that aren't listed, and all change sign in the inverted crystal.", "A powder's d is Kurtz and Perry's root mean square over orientations, which ignores phase matching. The largest d is a size, without its sign.", "A direction in square brackets is a lattice vector's.", "The values leave out spin–orbit coupling.", "The remaining notes are on the crystal's structure and ground state.", "In an intermetallic compound, boride, carbide or silicide of a transition metal, the gap in r²SCAN can be too wide as well as too narrow.", "With spin–orbit coupling a gap in r²SCAN is usually too narrow, so it needn't be nearer the real one than the gap without."], "values": {"powder_d_pm_per_V": 35.9, "largest_d_with_pump_and_harmonic_polarised_alike_pm_per_V": 49.0, "light_polarised_for_that_d": "along [221]", "d_pm_per_V": {"d14": 42.4}, "refractive_indices_for_light_polarised": {"across c": 3.975, "along c": 3.994}, "miller_ratio_pm_per_V": 0.011}, "structure": {"cell": {"a": 6.3, "c": 12.602}, "sites": [["Zr", "8c", 0, 0, 0.2459], ["Pt", "8d", 0.2382, 0.25, 0.125], ["Al", "4a", 0, 0, 0], ["Sb", "4b", 0, 0, 0.5]], "relaxed_in": "r²SCAN", "starting_structure": "a calculated one from the Open Quantum Materials Database"}, "ground_state": {"method": "r²SCAN", "program": "dft", "energy_above_hull_meV_per_atom": 0, "magnetic_order": "none"}, "notes_on_the_results": {"notes": ["Miller's ratio is the powder's d over the cube of the mean linear susceptibility. The run bounds its own numerical error at 0.04 pm/V in an entry of d."]}, "run_times": {"this_property": ["r²SCAN DFPT Raman tensors and χ⁽²⁾ with their ground state (12 atoms, 4×4×4 k-mesh, 6×6×6 k-mesh for the density and further k-points of its own for the field's response): 6.4 min on 16 vCPUs (Intel Xeon)."]}}